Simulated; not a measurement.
{"formula": "CeMn2Si2", "space_group": "I4/mmm", "property": "surface energy and work function", "of": {"face": "(1 0 1)", "termination": "half a plane of Ce, with Mn at 0.96 Å beneath it as cut"}, "method": {"name": "r²SCAN on a slab", "program": "dft"}, "notes": ["The cut leaves half of one plane on each side, and a face that ends in a whole plane can have very different values.", "The cut breaks 17.3 Ce–Mn (3.33 Å), 17.3 Ce–Si (3.17 Å), 8.6 Mn–Mn (2.92 Å) and 8.6 Mn–Si (2.49 Å) bonds per nm², for the two new faces together.", "The slab is bare and stoichiometric. A learned potential (PET-OMat) chose its cut and starting positions, from which r²SCAN relaxed it.", "The remaining notes are on the crystal's structure and ground state.", "r²SCAN leaves the 4f electron of trivalent Ce at the Fermi level, which can make an insulator a metal. A partly filled 4f shell has several states in r²SCAN, and a calculation can end in one that is up to 0.1 eV per atom above the lowest.", "r²SCAN can give a metal moments that are too large, or that the real one lacks, and can choose the wrong order.", "r²SCAN's large moments on Mn made several metals' volumes over 5% too large in our tests."], "caution": "Some of these results are doubtful; see the notes after them.", "values": {"surface_energy_J_per_m2": null, "work_function_eV": null}, "structure": {"cell": {"a": 4.134, "c": 10.425}, "sites": [["Ce", "2a", 0, 0, 0], ["Mn", "4d", 0, 0.5, 0.25], ["Si", "4e", 0, 0, 0.3827]], "relaxed_in": "r²SCAN", "starting_structure": "a calculated one from the Materials Project", "slab": {"atoms": 30, "thickness_A": 11.5, "surface_cell": {"a": 4.13, "b": 11.21, "gamma": 90.0}}}, "ground_state": {"method": "r²SCAN", "program": "dft", "energy_above_hull_meV_per_atom": 0, "magnetic_order": "ferrimagnetic", "kind_of_order_is_decided_in_this_method": false}, "notes_on_the_results": {"notes": ["Those differ slightly, which adds to the error of any difference between the runs, and can by itself fail a check.", "The slab, or the cell that it's set against, may not have kept the crystal's state of spins and orbitals. So its figures are unreliable, and none is given as a value.", "The remaining notes are on the crystal's structure and ground state.", "The magnetic order is undecided, since the lowest states are too close to rank with confidence."], "on_the_method": {"known_error": "None applies, since it gives no value."}}, "run_times": {"this_property": ["The learned potential PET-OMat, first guess at the structure, which DFT may not use (5 atoms): 10 s on 4 vCPUs (AMD EPYC).", "The learned potential PET-OMat, screening and relaxations of candidate slabs, 3 runs (at most 96 atoms): from 32 s (1 face) to 2.8 min (13 faces) on 16 vCPUs (AMD EPYC), summing to 4.3 min.", "r²SCAN relaxation in a fixed cell (10 atoms, 81 k-points, spin-polarised, cell with vacuum, 4 steps): 2.5 min on 16 vCPUs (AMD EPYC).", "r²SCAN relaxation in a fixed cell, 2 runs (spin-polarised, cell with vacuum, 5 steps): 19 min (15 atoms, 81 k-points) and 59 min (30 atoms, 36 k-points) on 32 vCPUs (AMD EPYC).", "r²SCAN single point, 2 runs (196 k-points, spin-polarised, cell with vacuum): 2.1 min (10 atoms) and 26 min (15 atoms) on 16 vCPUs (AMD EPYC).", "r²SCAN single point (30 atoms, 70 k-points, spin-polarised, cell with vacuum): 44 min on 32 vCPUs (AMD EPYC).", "r²SCAN single point, 5 runs (spin-polarised): from 51 s (5 atoms, 2,548 k-points) to 6.2 min (20 atoms, 98 k-points, cell with vacuum) on 16 vCPUs (AMD EPYC), summing to 13 min.", "r²SCAN relaxation in a fixed cell, with its SCF unconverged, 2 runs (spin-polarised, cell with vacuum): 6.1 min (15 atoms, 81 k-points) and 16 min (30 atoms, 36 k-points) on 16 vCPUs.", "r²SCAN single point, with its SCF unconverged, 2 runs (spin-polarised, cell with vacuum): 13 min (15 atoms, 196 k-points) and 23 min (30 atoms, 70 k-points) on 16 vCPUs (AMD EPYC).", "r²SCAN relaxation in a fixed cell (20 atoms, 45 k-points, spin-polarised, cell with vacuum, 8 steps): 8.1 min on 16 vCPUs (AMD EPYC).", "Together these used 95 vCPU-hours.", "These runs were for 4 cuts of its faces together."]}}